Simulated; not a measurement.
{"formula": "Na2Ti3Cl8", "space_group": "C2/m", "property": "magnetocrystalline anisotropy and orbital moments", "method": {"name": "r²SCAN with spin–orbit coupling, in the projected form, by second variation, without the spins' canting", "program": "dft", "known_error": "Our tests hardly cover such a crystal, and so don't give its error. r²SCAN has no unique form for spins that can tilt. On 60 random magnets with small cells, in the DFT code but with older PAW data and coarser k-meshes, the spin–orbit part in its multicollinear form, which we trust less, differed from the projected form's by a median of 21%, and had the other sign for 6."}, "notes": ["These values belong to the calculated collinear order, which may well not be the real one, and another order would have others.", "In the calculated order, spins are opposed in all of the Ti1–Ti2 pairs at 3.75 Å and in none of the Ti2–Ti2 pairs at 3.76 Å. An element's sites are numbered as they come in the structure. The real crystal's pattern can be another.", "The remaining notes are on the crystal's structure and ground state.", "In our tests on five chlorides and bromides, the gap in r²SCAN with a U was up to 1.5 eV too narrow.", "r²SCAN+U can choose the wrong magnetic order, or give one to a crystal that really has none.", "With a U, an order of the d orbitals can distort a crystal far more than it really does."], "caution": "Some of these results are doubtful; see the notes after them.", "structure": {"cell": {"a": 12.965, "b": 7.516, "c": 7.844, "beta": 123.5}, "sites": [["Na", "4i", 0.3413, 0, 0.5264], ["Ti", "2a", 0, 0, 0], ["Ti", "4e", 0.25, 0.25, 0], ["Cl", "4i", 0.0959, 0, 0.786], ["Cl", "4i", 0.3994, 0, 0.2213], ["Cl", "8j", 0.1605, 0.2384, 0.2216]], "relaxed_in": "r²SCAN+U (U = 1.4 eV on Ti)", "starting_structure": "a measured one from the Crystallography Open Database"}, "values": {"anisotropy_constant_MJ_per_m3": 0.016, "anisotropy_energy_meV_per_magnetic_atom": 0.011, "easy_axis": "b", "hard_axis": "[0.22 0 1]", "direction_is_clear_of_the_known_error": false, "spin_magnetisation_T": 0.07, "orbital_moments_μB": {"spins along b": {"Ti2": -0.029, "Ti1": -0.028}, "spins along [1 0 0.40]": {"Ti2": -0.028, "Ti1": -0.028}}}, "ground_state": {"method": "r²SCAN+U", "program": "dft", "energy_above_hull_meV_per_atom": 3, "magnetic_order": "ferrimagnetic", "kind_of_order_is_decided_in_this_method": false}, "notes_on_the_results": {"notes": ["These values may be far off, even in sign, since it is an insulator whose Ti has 2 of one spin's d orbitals, and none of the other's, over 80% full.", "Spin–orbit coupling is added to the collinear state by second variation. In r²SCAN the spin moments within atomic spheres are Ti2 1.54, Ti1 −1.51 μB. This calculation leaves out the U, so its moments and gap differ from the ground state's. Without spin–orbit coupling, and on a rough k-mesh, the gap is about 0.9 eV.", "The easiest direction comes out as b. Spins along [1 0 0.40] cost 0.0108 meV per magnetic atom more, and along [0.22 0 1], the hardest, 0.0495. The barrier between the first two is K = 0.0163 MJ/m³. K is less than semilocal functionals usually miss by in an insulator, so which direction is easier isn't settled.", "In meV per magnetic atom, the energy along [1 0 0.40] less that along b is made of −0.0004 from spin–orbit coupling in second variation and +0.0112 from the dipolar fields between the atoms (without a sample's shape). Half the change in each element's spin–orbit energy is Na +0.0000, Ti −0.0002, Cl −0.0002. That splits what two elements cause together equally between them, and would add up to the first part if second order were exact.", "Orbital moments are means over a site's atoms, projected on orthogonalised (Löwdin) atomic orbitals, in second variation, and positive where parallel to the atom's spin.", "The anisotropy field 2|K|/M would be 0.56 T and the hardness 1.96, but no field, magnetic hardness or energy product is given as a value, since K's sign isn't settled.", "The dipolar part is summed over the spin density of the run without spin–orbit coupling. It leaves out each atom's field on itself, taking an atom to be all the points that lie nearest to it. With touching spheres as the atoms, it would be +0.0108 meV per magnetic atom, in place of +0.0112.", "In its projected form, r²SCAN sees the spin density only along the direction that is being tested, so a tilt of the spins away from that direction has no exchange field. Symmetry lets the spins cant when they lie along some of these directions. The projected form leaves out the energy of that canting, which can exceed the whole anisotropy, and reverse its sign. Second variation in the multicollinear form, which includes canting but can also give an ion a false anisotropy, above all one of spin ½, would make the whole energy along [1 0 0.40] less that along b +0.0166 meV per magnetic atom, in place of +0.0108.", "The finest k-mesh has 384 points, with a smearing of 0.05 eV. The directions are compared by their free energies at that smearing. The PAW data and the cutoff, of 396 eV, are the defaults of the DFT code.", "The anisotropy is for 0 K, and includes the dipolar energy. We haven't tested the orbital moments against measurements. The anisotropy belongs to the distorted crystal, and can be quite different in space group R-3m, with which the relaxation began.", "The remaining notes are on the crystal's structure and ground state.", "The crystal's structure is within 0.1 Å of space group R-3m.", "The crystal's relaxation began in space group R-3m with 13 atoms in the primitive cell, and didn't keep that symmetry.", "The magnetic order is undecided, since the lowest states are too close to rank with confidence."]}, "run_times": {"this_property": ["r²SCAN single point, 2 runs (13 atoms, spin-polarised): 23 s (3×3×3 k-mesh) and 28 s (48 k-points) on 4 vCPUs (Intel Xeon).", "NumPy and SciPy, dipolar sum over the spin density: 13 s on 4 vCPUs (Intel Xeon).", "r²SCAN single point with force-theorem magnetic anisotropy, continued from the converged state, 3 runs (13 atoms, 48 k-points, spin-polarised): from 56 s to 3.5 min (384-point k-mesh for the non-self-consistent bands) on 4 vCPUs (Intel Xeon), summing to 7.7 min.", "Together these used 35 vCPU-minutes."]}}